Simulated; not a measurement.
{"fragment": "Cu(dmap)", "formula": "CuC5H12NO", "abbreviations": {"dmap": "1-dimethylamino-2-propoxide, C5H12NO"}, "face": "θ-CuAl₂(001)", "about": "Part of a network of reactions for the thermal atomic layer deposition of CuAl2 on itself. The slab was cut from the crystal at rev-vdW-DF2's lattice (a = 6.044, c = 4.870 Å), and is 7.1 Å thick, with its lowest 55% of atoms held and Al outermost. In rev-vdW-DF2 it had the lowest surface energy of 29 endings of 9 low-index faces that aren't polar, each in its smallest cell, at chemical potentials midway between those of the film's equilibria with its two neighbouring solids. In rev-vdW-DF2's tests of this slab with Cl, CO and an adatom, a finer k-mesh than the energies' moved an energy of adsorption by up to 0.07 eV (5.8%), a wider cell (where the site was the same) by 0.02 eV (1.8%), and more held layers by 0.10 eV (8.0%), where the percentages are of those energies' mean size. The film is taken to be this form of the crystal, though it may grow in another, or be amorphous.", "method": "Plane-wave PAW DFT. rev-vdW-DF2 made the structures and vibrations, from starts that learned potentials proposed, and r²SCAN+rVV10, optB88-vdW and RPBE are single points on those structures. optB88-vdW is close kin to rev-vdW-DF2, so their agreement shows little, and RPBE has no dispersion, so it binds large fragments too weakly. A star marks what is adsorbed. Each fragment is alone in its cell on a clean face, where a film that grows is crowded and rough. Energies are electronic, with no zero-point energy unless they say so. The slab is Al64Cu24, with its lowest 48 atoms held, in a cell of 1.46 nm² by 25 Å, with a dipole correction. Its k-mesh is 3×3 for structures and 3×3 for energies, which are extrapolated from a Gaussian smearing of 0.2 eV. Each energy had a search for lower electronic states. rev-vdW-DF2's also tested for a magnet, and the other methods have spin only where it found one. Free molecules and solids were relaxed in rev-vdW-DF2 too, in cells and meshes of their own, and each method has one cutoff for them and the slab. Atoms count as bonded within 1.22 times the sum of their covalent radii plus 0.1 Å, and hollows of different stacking aren't told apart. Wavenumbers are with the slab held still, so by the reduced mass the stretch of a bond to one of its atoms is too low, by up to about half where that atom is much the lighter.", "search": "The learned potential PET-MAD relaxed 112 starts, which were made by docking it at random sites. It then tried 96 changes to the lowest. Another learned potential relaxed 144 more starts. DFT relaxed 5 of the proposed structures.", "known_errors": ["Against 9 binding energies of H, O and small molecules on Ru, Rh and Ir, derived from measurements, the mean absolute error was 0.33 eV (29% of the mean size) in rev-vdW-DF2, 0.49 (43%) in r²SCAN+rVV10, 0.33 (29%) in optB88-vdW and 0.29 (25%) in RPBE. In rev-vdW-DF2, all of them were too strong. RPBE's error is mostly that of NH₃ and two alkanes, which it binds too weakly or not at all. In rev-vdW-DF2, 7 differences between them of over 0.2 eV (0.61 on average) were 25% off, and 100% had the right sign. So rev-vdW-DF2 missed our pass mark (0.2 eV and 25%, with differences under 50% off and 85% right in sign). Trends between faces are barely tested. No measured case had a halogen, a precursor or a large ligand, or was on Mo or a compound.", "In all 26 whole reactions that were checked against tabulated enthalpies (of metal halides, carbonyls and RuO₄), all four methods put the way from the gaseous precursor to the film too far uphill, by a mean 1.6 to 1.9 eV a molecule (47% to 57% of the mean size). Their spread doesn't show this error, and how it's shared among the steps is unknown.", "A random 75 early fragments were searched again, about three times as hard and from another seed. In rev-vdW-DF2 that found a state over 0.1 eV lower (3% of a mean formation energy) in 6 of them, by at most 0.8 eV. The larger ones among them had had about 50 to 65 starts on PET-MAD, where later ones have 112."], "formation_energy_eV": {"reaction": "Cu(solid) + 5 CH4(g) + H2O(g) + NH3(g) → Cu(dmap)* + 6.5 H2(g)", "rev-vdW-DF2": 2.63, "r²SCAN+rVV10": 2.96, "optB88-vdW": 2.46, "RPBE": 4.87, "range": "2.41 eV, 75% of their mean size (0.50 eV without RPBE)", "signs": "agree"}, "in_rev-vdW-DF2": {"bonded": "Cu to 4 Al and 1 Cu; O to 2 Al", "bonds_to_the_slab_Å": {"Cu1–Cu(s)": [2.33], "Cu1–Al(s)": [2.54, 2.56, 2.6, 2.61], "O8–Al(s)": [1.88, 1.92]}, "own_bonds_Å": {"C2–C6": 1.52, "C6–O8": 1.45, "C6–C9": 1.53, "Cu1–N12": 2.04, "C9–N12": 1.49, "N12–C13": 1.49, "N12–C17": 1.48}, "bader_charge_e": -1.43, "bader_charges_e": {"Cu1": -0.54, "C2": 0.01, "C6": 0.47, "O8": -1.48, "C9": 0.29, "N12": -0.94, "C13": 0.29, "C17": 0.29}, "work_function_eV": {"clean": 4.06, "with_it": 2.97}, "d_band_centre_of_the_bonded_atoms_when_clean_eV": -3.8, "largest_move_of_a_slab_atom_Å": 0.21, "wavenumbers_cm-1": "41 61 78 99 119 142 157 179 198 213 239 260 277 292 318 350 403 452 484 505 539 821 836 899 912 979 1003 1045 1068 1085 1110 1158 1166 1217 1276 1287 1328 1355 1368 1389 1403 1422 1427 1432 1436 1438 1444 1453 2871 2883 2889 2916 2927 2964 2998 3002 3012 3014 3040 3047", "poses_and_their_eV_above_it_on_the_structures_mesh": [["Cu to 4 Al and 1 Cu; O to 2 Al", 0.0], ["Cu to 4 Al and 1 Cu; O to 1 Al", 0.17], ["Cu to 3 Al and 2 Cu; O to 2 Al", 0.19]], "structure_Å": "Cu1 0.00 0.00 1.25; C2 -0.20 4.53 3.14; H3 0.00 4.61 4.22; H4 0.35 5.32 2.62; H5 -1.28 4.70 2.98; C6 0.22 3.16 2.62; H7 1.29 3.02 2.81; O8 0.04 3.11 1.18; C9 -0.60 2.06 3.31; H10 -1.63 2.10 2.91; H11 -0.65 2.30 4.39; N12 -0.11 0.66 3.18; C13 -1.10 -0.22 3.86; H14 -1.18 0.06 4.93; H15 -0.77 -1.26 3.77; H16 -2.08 -0.12 3.37; C17 1.20 0.50 3.84; H18 1.97 1.08 3.32; H19 1.14 0.82 4.90; H20 1.49 -0.56 3.80; Cu(s) 0.05 0.01 -1.08; Al(s) 1.07 2.01 -0.01; Al(s) 2.09 -1.01 0.15; Al(s) -2.14 0.81 -0.01; Al(s) -0.92 -2.09 0.14; Al(s) -1.00 4.09 -0.03"}, "run_times": ["a search for a fragment's poses with the learned potential PET-MAD (108 atoms): 598 s on 16 vCPUs (AMD EPYC).", "relaxations with a learned potential, and not DFT (108 atoms): 35 s on one shared H100.", "rev-vdW-DF2 relaxation of a slab, 5 runs (108 atoms): 167 to 660 s each on 32 vCPUs (AMD EPYC, Intel Xeon).", "rev-vdW-DF2 relaxation of a slab (88 atoms): 45 s on 16 vCPUs (AMD EPYC).", "rev-vdW-DF2 single point on a slab, with a search for lower electronic states, 3 runs (88 to 108 atoms): 29 to 281 s each on 16 vCPUs (AMD EPYC).", "r²SCAN+rVV10 single point on a slab, with a search for lower electronic states, 2 runs (88 to 108 atoms): 112 to 132 s each on 16 vCPUs (AMD EPYC).", "optB88-vdW single point on a slab, with a search for lower electronic states, 2 runs (88 to 108 atoms): 32 to 45 s each on 16 vCPUs (AMD EPYC).", "RPBE single point on a slab, with a search for lower electronic states, 2 runs (88 to 108 atoms): 34 to 107 s each on 16 vCPUs (AMD EPYC, Intel Xeon).", "rev-vdW-DF2 force constants of an adsorbate by finite differences in the DFT code, 4 runs (108 atoms): 801 to 3,392 s each on 16 vCPUs (AMD EPYC, Intel Xeon)."]}